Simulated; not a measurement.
{"formula": "Sc4In3Ga", "space_group": "P4/mmm", "property": "electric field gradients and quadrupole couplings", "method": {"name": "r²SCAN", "program": "dft", "known_error": "In our tests on 74 crystals, none a known magnet or with a U, 83 quadrupole couplings lay typically 10% from the measured ones, but small ones can be far off, and in four salts with nearly degenerate d orbitals Fe's Mössbauer splittings were mostly 1.6 to 3 times too large."}, "notes": ["The gradients are for atoms at rest. Vzz is the tensor's principal value of largest size. A coupling is the size of eQVzz/h, for the isotope's tabulated quadrupole moment Q (Stone, IAEA, INDC(NDS)-0833, 2021). A site's number counts its element's sites in the structure's order.", "Spin–orbit coupling is left out, which can move the gradients at and beside In. In our tests it moved some heavy elements' by next to nothing, and Bi's in Bi₂Se₃ by over half.", "The gradients are those of the magnetic state, whose order, uneven filling of the orbitals or slight distortion can give a site a gradient or an asymmetry that the structure's symmetry forbids. Where it makes a site's atoms differ, the largest is given. An NQR line leaves out the hyperfine field of that order, which would split it.", "The remaining notes are on the crystal's structure and ground state.", "r²SCAN can give a metal moments that are too large, or that the real one lacks, and can choose the wrong order."], "caution": "The crystal's structure or ground state is in some doubt; see the notes after the results.", "values": {"sites": {"Sc1": {"Vzz_1e21_V_per_m2": 1.32, "asymmetry": 0.0, "isotope": "45Sc", "quadrupole_coupling_size_MHz": 7.01, "highest_NQR_line_MHz": 1.5}, "Sc2": {"Vzz_1e21_V_per_m2": 0.38, "asymmetry": 0.0, "isotope": "45Sc", "quadrupole_coupling_size_MHz": 2.04, "highest_NQR_line_MHz": 0.436}, "In1": {"Vzz_1e21_V_per_m2": -13.8, "asymmetry": 0.0, "isotope": "115In", "quadrupole_coupling_size_MHz": 259, "highest_NQR_line_MHz": 43.1}, "In2": {"Vzz_1e21_V_per_m2": -12.6, "asymmetry": 0.0, "isotope": "115In", "quadrupole_coupling_size_MHz": 235, "highest_NQR_line_MHz": 39.1}, "Ga": {"Vzz_1e21_V_per_m2": -8.82, "asymmetry": 0.0, "Vzz_axis": "along c", "isotope": "69Ga", "quadrupole_coupling_size_MHz": 36.5, "highest_NQR_line_MHz": 18.2}}}, "structure": {"cell": {"a": 3.169, "c": 17.018}, "sites": [["Sc", "2g", 0, 0, 0.1297], ["Sc", "2g", 0, 0, 0.389], ["In", "1c", 0.5, 0.5, 0], ["In", "2h", 0.5, 0.5, 0.2582], ["Ga", "1d", 0.5, 0.5, 0.5]], "relaxed_in": "r²SCAN", "starting_structure": "a calculated one from the Alexandria database"}, "ground_state": {"method": "r²SCAN", "program": "dft", "energy_above_hull_meV_per_atom": 16, "magnetic_order": "antiferromagnetic", "kind_of_order_is_decided_in_this_method": false}, "notes_on_the_results": {"notes": ["By Löwdin's projections, Ga's p orbital along the axis of Vzz holds 1.03 electrons, and the two across it 0.77 each on average. These counts move charge from anions to cations, so they compare only between sites with like neighbours, and to about 0.03 electron. In our tests such counts followed large changes of a gradient, but not always those of about 10%.", "At Sc1, Sc2, In1 and In2, a coarser mesh of k-points may change the gradient by up to a quarter, or by 0.04 × 10²¹ V/m² where it is small.", "The remaining notes are on the crystal's structure and ground state.", "The magnetic order is undecided, since the lowest states are too close to rank with confidence."]}, "run_times": {"this_property": ["r²SCAN single point with electric field gradients, 2 runs (8 atoms, spin-polarised): 45 s (1,176 k-points) and 87 s (2,352 k-points) on 16 vCPUs (AMD EPYC).", "r²SCAN single point (8 atoms, 512 k-points, spin-polarised): 97 s on 4 vCPUs (AMD EPYC).", "Together these used 42 vCPU-minutes."]}}